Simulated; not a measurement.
{"formula": "Ba2InNbO6", "space_group": "Fm-3m", "property": "core-level binding energy in X-ray photoemission", "of": {"line": "Ba 3d5/2"}, "method": {"name": "HSE06 without the valence electrons' spin–orbit coupling, with a core electron taken out of one atom in a supercell of 40 atoms, and the valence electrons relaxed (ΔSCF)", "program": "dft", "known_error": "In our tests without moments, this calculation in HSE06 put 15 measured lines of elements past Ti too low by 0.4 to 2.8 eV, and in our runs it put the 3d lines of Ba and Cs about 5 eV below estimates that add r²SCAN's shift to the metal's measured line, so only differences between one element's crystals should be set against measurements."}, "notes": ["The hole leaves the supercell charged. The DFT code adds 0.54 eV for its periodic images, with the electrons' permittivity of 4.5 that it gives in r²SCAN.", "Counted from the valence band's top, an energy tells as much of that top as of the atom's charge, and a spectrum that is counted from the Fermi level would lie higher.", "The energies are the calculation's own, with no measured line to set their scale. In the supercell, the DFT code's search for a lower state of the electrons was off. Satellites, vibrations and surfaces are left out.", "The remaining notes are on the crystal's structure and ground state.", "In a wide-gap oxide of Ti, V, Nb, Ta, Mo or W, the gap in r²SCAN is typically 0 to 15% below the measured edge of absorption, by our tests."], "structure": {"cell": {"a": 8.307}, "sites": [["Ba", "8c", 0.25, 0.25, 0.25], ["In", "4a", 0, 0, 0], ["Nb", "4b", 0.5, 0.5, 0.5], ["O", "24e", 0.2603, 0, 0]], "relaxed_in": "r²SCAN", "starting_structure": "a calculated one from the Materials Project"}, "values": {"binding_energy_from_the_valence_band_top_eV": 773.09, "counted_from": "the valence band's top"}, "ground_state": {"method": "r²SCAN", "program": "dft", "energy_above_hull_meV_per_atom": 0, "magnetic_order": "none"}, "notes_on_the_results": {"notes": ["The same calculation in plain r²SCAN gives 776.72 eV. Part of that difference is the core's own, and alike in all of the element's crystals."]}, "run_times": {"this_property": ["HSE06 single point (10 atoms, 32 k-points): 6 s on 16 vCPUs (AMD EPYC).", "r²SCAN DFPT permittivity and Born charges with their ground state (10 atoms, 4×4×4 k-mesh, 4×4×4 k-mesh for the density and further k-points of its own for the field's response): 6 s on 4 vCPUs (AMD EPYC).", "pydefect, image-charge correction: 2 s on 4 vCPUs (Intel Xeon).", "HSE06 ΔSCF core-level binding energy from a ground state and a spin-polarised core-hole run (40 atoms, 2×2×2 k-mesh): 3.1 min on 16 vCPUs (AMD EPYC).", "r²SCAN single point (10 atoms, 32 k-points): 3 s on 4 vCPUs (AMD EPYC).", "r²SCAN ΔSCF core-level binding energy from a ground state and a spin-polarised core-hole run (40 atoms, 2×2×2 k-mesh): 12 s on 16 vCPUs (AMD EPYC).", "Together these used 55 vCPU-minutes."]}}